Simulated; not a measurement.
{"formula": "SrMg(SO4)2", "space_group": "R-3", "property": "vacancy", "of": {"defect": "S vacancy", "charge": 0}, "method": {"name": "r²SCAN supercell, relaxed in a fixed cell", "program": "dft", "known_error": "In 25 pure metals the vacancy's energy was 0.3 eV from the measured one on average and up to 1.1 eV off, and five vacancies other than O's in compounds with a gap were 0.2 to 1.1 eV too low; no alloy or metallic compound was checked, and of magnetic compounds only two oxides, whose O vacancies were 0.3 and 0.9 eV too high."}, "notes": ["It is in a supercell of 84 atoms that repeats every 10.2 Å.", "In the compound the chemical potential of S is at most its element's, and wherever it is lower, the vacancy costs less by as much.", "Only the neutral defect was calculated, though in a crystal with a gap a charged one may cost less.", "The remaining notes are on the crystal's structure and ground state.", "The gap in r²SCAN is typically 20 to 30% too narrow, by our tests."], "caution": "Some of these results are doubtful; see the notes after them.", "values": {"formation_energy_with_its_atom_put_in_its_element_eV": 9.65, "element_as": "orthorhombic S₈ (space group Fddd)", "change_of_net_moment_muB": 0.0}, "structure": {"cell": {"a": 4.794, "c": 21.244}, "sites": [["Sr", "3a", 0, 0, 0], ["Mg", "3b", 0, 0, 0.5], ["S", "6c", 0, 0, 0.2467], ["O", "6c", 0, 0, 0.3166], ["O", "18f", 0.0113, 0.2988, 0.2255]], "relaxed_in": "r²SCAN", "starting_structure": "a calculated one from the Alexandria database"}, "ground_state": {"method": "r²SCAN", "program": "dft", "energy_above_hull_meV_per_atom": 20, "magnetic_order": "none"}, "notes_on_the_results": {"notes": ["With no atom moved, it would take 18.52 eV in a run without spin, and perhaps far less with spin.", "Relaxing moves the nearest atoms: 4 O by 0.05 to 0.36 Å inwards. That counts only the distance from the site, and the whole move is up to 1.46 Å. The distances that shorten by 0.4 Å or more, to under 3.6 Å, are 1 O–Sr from 2.88 to 2.47 Å, 2 O–O from 2.41 to 1.32 Å, 1 O–Sr from 3.83 to 2.65 Å, 1 Mg–O from 4.22 to 3.09 Å, 1 Mg–O from 4.22 to 3.21 Å, 1 Mg–O from 4.22 to 3.58 Å and 6 more, which may include new bonds.", "The crystal's gap in r²SCAN is 7.07 eV, and the vacancy leaves 2.0 electrons in it, about 1.2 eV above the valence band, and 2.0 electrons in it, about 1.7 eV above the valence band, and 2.0 electrons in it, about 2.6 eV above the valence band, and 2.0 empty states in it, about 3.9 eV above the valence band.", "A learned potential (PET-OMat) gave DFT its first guess. It also pushed the atoms around this vacancy to look for other minima, and the lowest that it reached in that way led DFT to a higher form. Five further starting structures for DFT had a new bond or two between the vacancy's anions, or one anion moved into the empty site. One of the first kind gave the lowest form. Also relaxed: the same site from a starting structure with bonded anions, 0.01 eV higher (its largest move is O's 1.40 Å, its shortest new contact is O–O at 1.40 Å and its highest filled level lies about 2.0 eV above the valence band); the same site from a pushed guess, 0.50 eV higher (its largest move is O's 1.45 Å, its shortest new contact is O–O at 1.42 Å and its highest filled level lies about 0.8 eV above the valence band); the same site from the undistorted crystal, 4.20 eV higher (its largest move is O's 0.51 Å, its shortest new contact is O–O at 1.61 Å and its highest filled level lies about 1.6 eV above the valence band)."]}, "run_times": {"this_property": ["The learned potential PET-OMat, relaxations of a supercell with a vacancy (83 atoms, 1 defect position): 1.8 min on 16 vCPUs (AMD EPYC).", "r²SCAN relaxation in a fixed cell, 9 runs (9 k-points): from 27 s (83 atoms, 8 steps) to 78 s (83 atoms, 15 steps) on 16 vCPUs, summing to 7.7 min.", "r²SCAN single point, 18 runs (83 atoms): from 11 s (9 k-points) to 89 s (3×3×3 k-mesh) on 16 vCPUs, summing to 11 min.", "r²SCAN single point, 2 runs (12 atoms): 7 s (63 k-points) and 10 s (189 k-points) on 4 vCPUs (Intel Xeon).", "Together these used 5.6 vCPU-hours.", "Its runs, timed or not, include those on the perfect crystal, but not any shared ones behind its element's energy."]}}